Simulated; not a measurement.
{"material": "amorphous Ti₀.₆P₀.₄O₂.₂ on 4H-SiC", "family": "amorphous insulators on GaN and silicon carbide", "design": {"channel": "4H-SiC", "host": "Ti", "guest": "P", "share": 0.4, "nitrogen": 0}, "what": "one cell of amorphous Ti₀.₆P₀.₄O₂.₂", "formula": "Ti21O77P14", "method": "Quenched from the melt with the learned potential PET-MAD, which also gave the vibrations, and relaxed with its cell in r²SCAN (our DFT code). The gap with vibrations is from one snapshot, so its difference from the gap at rest is noisy. A gap is at Γ. It passes over one filled level for every 20 anions, and up to as many empty ones that are spread over fewer than ten atoms. The optical permittivity is from r²SCAN in VASP.", "check_against_measurements": {"summary": "Barriers for holes were compared with 18 photoemission values from three groups, mostly of simple oxides on GaN. A change of insulator within one group's values was 0.63 eV off, against 1.03 eV for predicting no change, but among the metal oxides alone it was hardly better than predicting no change. Barriers for electrons failed the same check (1.6 eV off, no better than no change), and oxynitrides, the interface's own dipole and the other properties are unchecked.", "properties": {"barrier for holes": {"bar": "missed, with an error in a change of 0.63 eV, where 0.5 was allowed and predicting no change gives 1.03", "least_change_taken_as_resolved": "0.65 eV"}}, "failed": {"barrier for electrons": "an error in a change of 1.63 eV, against a bar of 0.50 and 1.60 for predicting no change"}}, "known_limit": "Against 12 measured cases on GaN and SiC, ten of this method's conduction edges were within about 0.8 eV, as often high as low. MgO's was about 3 eV too low, and that of an oxide of Al and Ti 1.5 eV too high. So a change in the barrier for electrons between insulators was no better than predicting none.", "caveats": ["By our own rule, a cell is partly crystallised if its cations' strongest Bragg peak is over half a perfect crystal's. Glassy ones have 0.15 to 0.4 of it, and some lie between.", "The hybrid's gaps of these glasses can miss those of real films by about 2 eV either way. Silica's is 9.9 eV against a measured 8.9 (Afanas'ev and Stesmans, 2000), and MgO's barriers on GaN are 2.3 eV for holes and 0.1 for electrons, against a measured 1.2 and 2.8 (Supardan and colleagues, 2019)."], "quench_ps": 14.4, "partly_crystallised": false, "density_g_cm3": 2.469, "optical_permittivity_zz": 3.135, "gap_ev": {"r2scan": 3.594, "hse06": 4.854, "dielectric_dependent_pbe0": 6.361, "dielectric_dependent_pbe0_with_vibrations": 6.086}, "cations": {"P": {"anions_around": 4.0, "median_bond_angstrom": 1.542}, "Ti": {"anions_around": 5.238, "median_bond_angstrom": 1.91}}, "largest_force_left_ev_angstrom": 0.039, "structure_from_learned_potential": {"lattice_angstrom": [[12.189, 0.0, 0.0], [0.0, 12.189, 0.0], [0.0, 0.0, 12.189]], "sites_fractional": [["O", 0.7738, 0.3471, 0.3198], ["O", 0.4763, 0.3554, 0.0032], ["O", 0.5757, 0.2175, 0.7922], ["Ti", 0.8386, 0.8343, 0.5951], ["P", 0.1789, 0.815, 0.9291], ["O", 0.6098, 0.3017, 0.6037], ["O", 0.2942, 0.0983, 0.4588], ["Ti", 0.0299, 0.1897, 0.0646], ["Ti", 0.5408, 0.4336, 0.5537], ["O", 0.5685, 0.5555, 0.6315], ["P", 0.0055, 0.4291, 0.9194], ["O", 0.2277, 0.5993, 0.1159], ["O", 0.4216, 0.721, 0.1307], ["P", 0.2173, 0.1888, 0.4059], ["Ti", 0.3324, 0.791, 0.5415], ["P", 0.791, 0.3934, 0.9964], ["O", 0.5554, 0.6087, 0.0213], ["O", 0.1178, 0.9484, 0.6693], ["Ti", 0.8848, 0.0115, 0.9944], ["O", 0.1682, 0.0072, 0.2542], ["O", 0.8477, 0.4051, 0.1082], ["O", 0.25, 0.4582, 0.8811], ["Ti", 0.5438, 0.4677, 0.0835], ["Ti", 0.0612, 0.009, 0.3415], ["O", 0.3301, 0.6405, 0.5206], ["O", 0.8153, 0.9803, 0.6376], ["O", 0.0376, 0.419, 0.7978], ["P", 0.8567, 0.0474, 0.7375], ["O", 0.4807, 0.6444, 0.3427], ["O", 0.4974, 0.0379, 0.4554], ["O", 0.4264, 0.5039, 0.1588], ["O", 0.338, 0.9034, 0.4395], ["O", 0.9848, 0.8031, 0.6178], ["O", 0.3786, 0.0305, 0.2823], ["O", 0.1698, 0.6971, 0.8825], ["Ti", 0.6841, 0.164, 0.9034], ["Ti", 0.3317, 0.0436, 0.9074], ["O", 0.0116, 0.0894, 0.9374], ["O", 0.2613, 0.7329, 0.2786], ["O", 0.6364, 0.778, 0.3176], ["O", 0.0577, 0.927, 0.4716], ["P", 0.0876, 0.8684, 0.5794], ["O", 0.0651, 0.6145, 0.2612], ["O", 0.0839, 0.8831, 0.8846], ["O", 0.4925, 0.7904, 0.9477], ["O", 0.3815, 0.1903, 0.9225], ["O", 0.8857, 0.9635, 0.8296], ["Ti", 0.7844, 0.7029, 0.3591], ["O", 0.1111, 0.5585, 0.4587], ["O", 0.7392, 0.0473, 0.9676], ["O", 0.3238, 0.0185, 0.0514], ["O", 0.5486, 0.7736, 0.7338], ["O", 0.4507, 0.9861, 0.8292], ["O", 0.1733, 0.8073, 0.0538], ["O", 0.1628, 0.1563, 0.0989], ["P", 0.9255, 0.8661, 0.207], ["P", 0.4549, 0.2316, 0.0171], ["O", 0.0414, 0.8238, 0.2294], ["P", 0.689, 0.4425, 0.314], ["O", 0.0977, 0.1449, 0.4087], ["O", 0.3567, 0.827, 0.6774], ["Ti", 0.2227, 0.5785, 0.9669], ["O", 0.255, 0.2168, 0.2924], ["O", 0.0615, 0.5234, 0.9765], ["O", 0.512, 0.7715, 0.5028], ["O", 0.568, 0.1749, 0.0071], ["O", 0.7504, 0.7352, 0.6548], ["O", 0.2407, 0.4525, 0.6314], ["O", 0.226, 0.284, 0.4883], ["O", 0.2036, 0.0719, 0.8341], ["Ti", 0.6072, 0.6994, 0.6246], ["Ti", 0.4356, 0.8431, 0.8099], ["Ti", 0.1879, 0.404, 0.7604], ["Ti", 0.3614, 0.6127, 0.2404], ["O", 0.9927, 0.2626, 0.2066], ["O", 0.876, 0.4496, 0.9142], ["P", 0.5661, 0.7154, 0.3991], ["Ti", 0.2666, 0.5196, 0.4785], ["O", 0.8117, 0.8159, 0.4551], ["P", 0.0232, 0.5687, 0.3698], ["O", 0.1773, 0.7862, 0.5542], ["P", 0.4591, 0.6914, 0.0161], ["O", 0.6596, 0.6534, 0.4638], ["O", 0.4001, 0.208, 0.1266], ["O", 0.9054, 0.8873, 0.084], ["P", 0.3901, 0.0163, 0.4077], ["O", 0.6205, 0.4222, 0.2103], ["O", 0.7797, 0.2737, 0.9596], ["Ti", 0.3257, 0.3071, 0.6099], ["O", 0.6848, 0.4524, 0.9921], ["O", 0.4566, 0.3729, 0.7027], ["O", 0.9203, 0.9712, 0.2776], ["O", 0.9675, 0.1028, 0.7134], ["O", 0.924, 0.6365, 0.4083], ["O", 0.3664, 0.6323, 0.9506], ["O", 0.8417, 0.7775, 0.2388], ["Ti", 0.155, 0.7203, 0.1882], ["O", 0.4335, 0.1927, 0.6351], ["O", 0.9838, 0.4507, 0.3421], ["O", 0.2879, 0.8672, 0.89], ["Ti", 0.2899, 0.0995, 0.175], ["Ti", 0.0715, 0.0202, 0.8074], ["P", 0.5241, 0.2633, 0.6904], ["O", 0.769, 0.1294, 0.7715], ["O", 0.0249, 0.3204, 0.9771], ["O", 0.7499, 0.552, 0.3003], ["O", 0.2934, 0.5163, 0.3353], ["O", 0.2402, 0.2714, 0.7272], ["O", 0.6186, 0.4378, 0.418], ["O", 0.4009, 0.416, 0.5052], ["O", 0.9054, 0.1067, 0.1012], ["Ti", 0.9074, 0.3661, 0.244]]}, "structure_after_r2scan": {"lattice_angstrom": [[12.073, 0.098, -0.352], [0.098, 12.937, -0.035], [-0.352, -0.035, 11.511]], "sites_fractional": [["O", 0.776, 0.362, 0.3232], ["O", 0.4746, 0.3331, 0.9996], ["O", 0.5987, 0.2344, 0.8053], ["Ti", 0.8266, 0.8366, 0.5875], ["P", 0.176, 0.8358, 0.9457], ["O", 0.6222, 0.3168, 0.6079], ["O", 0.29, 0.0712, 0.4704], ["Ti", 0.0465, 0.1977, 0.0679], ["Ti", 0.5425, 0.4411, 0.5597], ["O", 0.5742, 0.5567, 0.64], ["P", 0.9977, 0.4313, 0.9137], ["O", 0.2133, 0.6149, 0.1154], ["O", 0.4201, 0.698, 0.1354], ["P", 0.2234, 0.1666, 0.4161], ["Ti", 0.3222, 0.7822, 0.525], ["P", 0.7835, 0.3986, 0.9868], ["O", 0.5276, 0.5893, 0.9972], ["O", 0.1141, 0.9411, 0.672], ["Ti", 0.9253, 0.0094, 0.0036], ["O", 0.1827, 0.0109, 0.2433], ["O", 0.839, 0.4271, 0.1059], ["O", 0.2363, 0.4876, 0.877], ["Ti", 0.5263, 0.4566, 0.066], ["Ti", 0.056, 0.0168, 0.3036], ["O", 0.3261, 0.6369, 0.5332], ["O", 0.8003, 0.975, 0.6324], ["O", 0.03, 0.4097, 0.7882], ["P", 0.8513, 0.0409, 0.7328], ["O", 0.4775, 0.6147, 0.3454], ["O", 0.4961, 0.0171, 0.4973], ["O", 0.4064, 0.4919, 0.1404], ["O", 0.3438, 0.893, 0.4276], ["O", 0.9775, 0.8176, 0.5942], ["O", 0.3984, 0.0296, 0.2941], ["O", 0.1337, 0.7303, 0.8956], ["Ti", 0.7069, 0.1667, 0.9192], ["Ti", 0.3374, 0.0373, 0.8992], ["O", 0.0111, 0.1153, 0.9309], ["O", 0.2685, 0.7229, 0.302], ["O", 0.6186, 0.749, 0.2985], ["O", 0.0553, 0.9488, 0.4571], ["P", 0.0805, 0.8795, 0.5613], ["O", 0.0563, 0.6383, 0.2651], ["O", 0.0865, 0.9211, 0.9216], ["O", 0.4887, 0.7784, 0.9558], ["O", 0.4041, 0.1672, 0.9159], ["O", 0.8974, 0.9669, 0.831], ["Ti", 0.7762, 0.6957, 0.3467], ["O", 0.1075, 0.568, 0.468], ["O", 0.7894, 0.0706, 0.9986], ["O", 0.3258, 0.0188, 0.0496], ["O", 0.5444, 0.7653, 0.7374], ["O", 0.4535, 0.9686, 0.8293], ["O", 0.1962, 0.8219, 0.0764], ["O", 0.1844, 0.1799, 0.0961], ["P", 0.9181, 0.8596, 0.2085], ["P", 0.4706, 0.2156, 0.0199], ["O", 0.0441, 0.8392, 0.2394], ["P", 0.6846, 0.4481, 0.3107], ["O", 0.1003, 0.1384, 0.3934], ["O", 0.3486, 0.8225, 0.6675], ["Ti", 0.1927, 0.603, 0.9585], ["O", 0.2749, 0.2013, 0.3076], ["O", 0.0426, 0.5334, 0.96], ["O", 0.5072, 0.7537, 0.4959], ["O", 0.591, 0.1709, 0.0208], ["O", 0.7518, 0.7419, 0.6611], ["O", 0.2278, 0.4443, 0.6225], ["O", 0.2336, 0.2506, 0.5109], ["O", 0.2068, 0.0795, 0.8197], ["Ti", 0.6099, 0.694, 0.63], ["Ti", 0.4311, 0.8351, 0.8097], ["Ti", 0.183, 0.4082, 0.7623], ["Ti", 0.3515, 0.594, 0.2343], ["O", 0.9753, 0.2654, 0.2012], ["O", 0.8648, 0.445, 0.8977], ["P", 0.5605, 0.694, 0.3933], ["Ti", 0.2633, 0.5238, 0.4842], ["O", 0.7892, 0.8101, 0.4416], ["P", 0.0186, 0.5788, 0.3691], ["O", 0.167, 0.798, 0.5306], ["P", 0.4445, 0.681, 0.0093], ["O", 0.6627, 0.6467, 0.466], ["O", 0.4198, 0.1919, 0.1335], ["O", 0.9042, 0.8808, 0.0764], ["P", 0.395, 0.0018, 0.4244], ["O", 0.6116, 0.4213, 0.2006], ["O", 0.7908, 0.2805, 0.9684], ["Ti", 0.3328, 0.3149, 0.6195], ["O", 0.6696, 0.4418, 0.968], ["O", 0.4714, 0.3796, 0.714], ["O", 0.8963, 0.9546, 0.2814], ["O", 0.9573, 0.095, 0.6977], ["O", 0.9129, 0.6304, 0.4115], ["O", 0.337, 0.6551, 0.935], ["O", 0.8468, 0.7643, 0.2288], ["Ti", 0.1571, 0.7341, 0.2049], ["O", 0.4491, 0.2101, 0.6373], ["O", 0.9932, 0.4674, 0.3238], ["O", 0.2797, 0.8708, 0.8857], ["Ti", 0.3045, 0.097, 0.1822], ["Ti", 0.0732, 0.0289, 0.7993], ["P", 0.5413, 0.2775, 0.6971], ["O", 0.7646, 0.1164, 0.775], ["O", 0.0278, 0.3387, 0.9892], ["O", 0.7376, 0.5524, 0.2896], ["O", 0.2772, 0.5113, 0.3302], ["O", 0.2616, 0.2913, 0.7528], ["O", 0.6172, 0.4446, 0.4184], ["O", 0.3963, 0.4202, 0.5108], ["O", 0.9936, 0.0711, 0.1381], ["Ti", 0.9056, 0.3743, 0.2424]]}, "run_times": ["r²SCAN and HSE06 on the channel's crystal in our DFT code (8 atoms): 8 s on 16 vCPUs (Intel Xeon).", "melt, quench and vibrations of the glass with PET-MAD, 6 runs (112 atoms): 2,794 to 4,199 s each on 4 vCPUs (AMD EPYC).", "r²SCAN relaxation of the glass in our DFT code, 6 runs (112 atoms): 216 to 617 s each on 16 vCPUs (AMD EPYC, Intel Xeon).", "levels of the glass in our DFT code, once with HSE06 and twice with dielectric-dependent PBE0, 6 runs (112 atoms): 343 to 1,052 s each on 16 vCPUs (AMD EPYC, Intel Xeon).", "melt and quench of the insulator on the channel with PET-MAD, 10 runs (276 atoms): 837 to 1,934 s each on 16 vCPUs (AMD EPYC, Intel Xeon).", "r²SCAN relaxation of the stack in our DFT code, 10 runs (372 atoms): 273 to 814 s each on 16 vCPUs (Intel Xeon)."]}